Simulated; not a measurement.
{"formula": "FeGe", "space_group": "P2_13", "property": "sound speeds, the Debye temperature, and rough estimates of the thermal conductivity", "method": {"name": "Christoffel's equation for sound, starting from the crystal as relaxed in rVV10", "program": "VASP 6.6.1", "run_in": "rVV10", "by_quantity": ["Debye temperature, longitudinal speed of sound, transverse speed of sound: rVV10, from the elastic constants"], "in_general": "The elastic constants, from strained cells in the ground state's own method, give the speeds and the Debye temperature. Cahill's model gives the conductivity of a glass, and Slack's formula a rough one for the crystal, with no scattering calculated and the anharmonicity guessed from Poisson's ratio. In our test on 51 measured crystals, with r²SCAN's elastic constants, Slack's was typically off by a factor of 2.6, either way. The ground state's own program gives the stresses. Our own scripts fit the elastic constants to them, and apply the published formulas."}, "values": {"longitudinal_sound_speed_of_a_polycrystal_in_km/s": 5.53, "shear_sound_speed_of_a_polycrystal_in_km/s": 3.04, "Debye_mean_of_the_sound_speeds_in_km/s": 3.37, "highest_sound_speed_in_any_direction_in_km/s": 5.72, "lowest_sound_speed_in_any_direction_in_km/s": 2.69, "acoustic_impedance_of_a_polycrystal_in_MRayl": 45.5, "Debye_temperature_from_the_elastic_constants_in_K": 428, "least_lattice_thermal_conductivity_at_300_K_by_Cahill's_model_in_W/(m_K)": 1.02, "lattice_thermal_conductivity_at_300_K_by_Slack's_formula_in_W/(m_K)": null}, "structure": {"cell": {"a": 4.698}, "sites": [["Fe", "4a", 0.1152, 0.1152, 0.1152], ["Ge", "4a", 0.4083, 0.4083, 0.4083]], "relaxed_in": "rVV10", "starting_structure": "a measured one from the Crystallography Open Database"}, "notes_on_the_results": {"notes": ["Sound, from the elastic constants by VASP's rVV10: in a polycrystal 5.53 km/s lengthwise and 3.04 in shear, from a bulk modulus of 151 GPa, a shear modulus of 75.9 GPa and a density of 8.23 g/cm³. Its acoustic impedance is 45.5 MRayl.", "The three waves' speeds in km/s are 5.28, 3.29 and 3.29 along a. Over all directions they range from 2.69 to 5.72.", "Debye temperature: 428 K, from a mean speed of 3.37 km/s, which is over the single crystal's directions and weights the slowest waves most.", "Cahill's model gives 1.02 W/(m K) at 300 K for the conductivity that its lattice would have as a glass, which is roughly the least that it could have.", "In rVV10 it is a metal, whose electrons carry and scatter heat, so Slack's estimate is left out."]}, "run_times": {"this_calculation": ["The learned potential PET-OMat, finite-difference Hessian to precondition DFT's relaxation, 3 runs (8 atoms): 15 to 16 s each on 4 vCPUs (AMD EPYC), summing to 46 s.", "VASP, rVV10 relaxation in a fixed cell for the elastic constants, 3 runs (8 atoms, 15×15×15 k-mesh, spin-polarised): from 36 min to 4.6 h (both of those: 6 steps) on 16 vCPUs (AMD EPYC), summing to 8.8 h.", "Together these used 141 vCPU-hours."]}}